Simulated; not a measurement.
{"formula": "Sr3MgGeN4", "space_group": "Pnna", "property": "band gap", "method": {"name": "HSE06, without phonons or spin–orbit coupling, but for the values that name the coupling", "program": "dft", "known_error": "In our tests on 150 semiconductors to which it gave 1 to 4 eV, HSE06 missed the measured gap by 0.3 eV on average, and was up to about 1 eV too narrow in ionic ones."}, "structure": {"cell": {"a": 5.94, "b": 10.328, "c": 9.613}, "sites": [["Sr", "4c", 0.25, 0, 0.0925], ["Sr", "8e", 0.1127, 0.1532, 0.4094], ["Mg", "4d", 0.6576, 0.25, 0.25], ["Ge", "4c", 0.25, 0, 0.7681], ["N", "8e", 0.0152, 0.0839, 0.6641], ["N", "8e", 0.1175, 0.6364, 0.6284]], "relaxed_in": "r²SCAN", "starting_structure": "a measured one from the Crystallography Open Database"}, "values": {"band_gap_eV": 2.58, "gap_type": "direct", "valence_top_at": "Γ", "conduction_bottom_at": "Γ", "least_direct_gap_eV": 2.58, "band_gap_with_spin_orbit_eV": 2.58}, "ground_state": {"method": "r²SCAN", "program": "dft", "energy_above_hull_meV_per_atom": 0, "band_gap_eV": 1.98, "magnetic_order": "none"}, "notes_on_the_results": {"notes": ["Spin–orbit coupling doesn't change the gap in r²SCAN on this structure, and so is taken not to change HSE06's."]}, "run_times": {"this_property": ["HSE06 single point with band energies (36 atoms, 16 k-points, bands at 1 k-point): 44 s on 32 vCPUs (AMD EPYC).", "r²SCAN+SOC single point with band energies (36 atoms, 16 k-points, with a search for the band edges over many further k-points): 41 s on 16 vCPUs (AMD EPYC).", "Together these used 34 vCPU-minutes.", "Of these, the runs added for a study of the band edges with spin–orbit coupling (methods run: r²SCAN+SOC) used 11 vCPU-minutes.", "A calculation may also rest on runs that weren't added for it."]}}